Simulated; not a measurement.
{"formula": "La3Ga5HfO14", "space_group": "P321", "property": "infrared spectrum", "method": {"name": "r²SCAN, from the harmonic vibrations at Γ and the Born charges", "program": "dft", "known_error": "In our tests of r²SCAN on 200 measured infrared and Raman lines of 41 crystals, half of the frequencies were within 1.6% and nine in ten within 7%, soft ones worst, but no intensity was compared with a measurement."}, "notes": ["By symmetry, the optical modes are 10A1, seen in Raman spectra alone; 12A2, seen in infrared spectra alone; and 22E, seen in both Raman and infrared spectra.", "Only a few kinds of bond are examined in naming a mode's motion, so it may also stretch others.", "The lines are at their harmonic, transverse frequencies. Stability away from Γ wasn't calculated. Intensities are areas, averaged over directions and for a mole of the formula as it's written. A relative one has the largest as 100, and is null where symmetry forbids the line. Brackets give the direction of the field that is absorbed. Only the main shares of the kinetic energy are given.", "The values leave out spin–orbit coupling.", "The remaining notes are on the crystal's structure and ground state.", "The gap in r²SCAN is typically 20 to 30% too narrow, by our tests."], "caution": "Some of these results are doubtful; see the notes after them.", "structure": {"cell": {"a": 8.297, "c": 5.16}, "sites": [["La", "3e", 0.4264, 0, 0], ["Ga", "2d", "1/3", "2/3", 0.469], ["Ga", "3f", 0.7536, 0, 0.5], ["Hf", "1a", 0, 0, 0], ["O", "2d", "1/3", "2/3", 0.8185], ["O", "6g", 0.0829, 0.2281, 0.7568], ["O", "6g", 0.1469, 0.6879, 0.3034]], "relaxed_in": "r²SCAN", "starting_structure": "a calculated one from the Materials Project"}, "values": {"infrared_active_lines": 34, "strongest_line_cm-1": 500, "its_intensity_km_per_mol": 2293, "total_intensity_km_per_mol": 16960, "highest_polar_longitudinal_frequency_cm-1": 747, "lines": [{"frequency_cm-1": 27, "symmetry": "A2 (∥ c)", "relative_intensity": 10, "raman_active": false, "kinetic_energy": "O 63%, La 27%"}, {"frequency_cm-1": 85, "symmetry": "E (⊥ c)", "relative_intensity": 6, "raman_active": true, "kinetic_energy": "La 74%, Hf 19%"}, {"frequency_cm-1": 94, "symmetry": "E (⊥ c)", "relative_intensity": 0, "raman_active": true, "kinetic_energy": "Ga 49%, La 29%, O 15%"}, {"frequency_cm-1": 97, "symmetry": "A2 (∥ c)", "relative_intensity": 1, "raman_active": false, "kinetic_energy": "Hf 45%, O 22%, Ga 19%"}, {"frequency_cm-1": 104, "symmetry": "E (⊥ c)", "relative_intensity": 16, "raman_active": true, "kinetic_energy": "La 54%, Ga 22%, O 20%"}, {"frequency_cm-1": 118, "symmetry": "E (⊥ c)", "relative_intensity": 9, "raman_active": true, "kinetic_energy": "Ga 47%, La 31%, O 21%"}, {"frequency_cm-1": 120, "symmetry": "A1", "relative_intensity": null, "raman_active": true, "kinetic_energy": "La 86%"}, {"frequency_cm-1": 140, "symmetry": "A2 (∥ c)", "relative_intensity": 0, "raman_active": false, "kinetic_energy": "La 73%, Ga 23%"}, {"frequency_cm-1": 159, "symmetry": "E (⊥ c)", "relative_intensity": 9, "raman_active": true, "kinetic_energy": "O 38%, Hf 25%, Ga 22%"}, {"frequency_cm-1": 170, "symmetry": "A2 (∥ c)", "relative_intensity": 19, "raman_active": false, "kinetic_energy": "O 67%, Ga 25%"}, {"frequency_cm-1": 171, "symmetry": "A1", "relative_intensity": null, "raman_active": true, "kinetic_energy": "Ga 69%, O 31%"}, {"frequency_cm-1": 173, "symmetry": "E (⊥ c)", "relative_intensity": 33, "raman_active": true, "kinetic_energy": "O 45%, Ga 36%, La 20%"}, {"frequency_cm-1": 189, "symmetry": "E (⊥ c)", "relative_intensity": 6, "raman_active": true, "kinetic_energy": "O 45%, La 26%, Ga 19%"}, {"frequency_cm-1": 199, "symmetry": "A2 (∥ c)", "relative_intensity": 2, "raman_active": false, "kinetic_energy": "Ga 58%, O 22%, La 19%"}, {"frequency_cm-1": 202, "symmetry": "A1", "relative_intensity": null, "raman_active": true, "kinetic_energy": "Ga 59%, O 30%"}, {"frequency_cm-1": 224, "symmetry": "E (⊥ c)", "relative_intensity": 0, "raman_active": true, "kinetic_energy": "O 52%, Ga 45%"}, {"frequency_cm-1": 236, "symmetry": "E (⊥ c)", "relative_intensity": 95, "raman_active": true, "kinetic_energy": "O 69%, Ga 30%"}, {"frequency_cm-1": 247, "symmetry": "A1", "relative_intensity": null, "raman_active": true, "kinetic_energy": "O 95%"}, {"frequency_cm-1": 256, "symmetry": "E (⊥ c)", "relative_intensity": 6, "raman_active": true, "kinetic_energy": "Ga 54%, O 34%"}, {"frequency_cm-1": 260, "symmetry": "A2 (∥ c)", "relative_intensity": 4, "raman_active": false, "kinetic_energy": "Ga 52%, O 21%, Hf 17%"}, {"frequency_cm-1": 277, "symmetry": "E (⊥ c)", "relative_intensity": 5, "raman_active": true, "kinetic_energy": "O 61%, Ga 33%"}, {"frequency_cm-1": 290, "symmetry": "A2 (∥ c)", "relative_intensity": 22, "raman_active": false, "kinetic_energy": "O 47%, Ga 23%, La 19%"}, {"frequency_cm-1": 308, "symmetry": "E (⊥ c)", "relative_intensity": 9, "raman_active": true, "kinetic_energy": "O 88%"}, {"frequency_cm-1": 315, "symmetry": "E (⊥ c)", "relative_intensity": 16, "raman_active": true, "kinetic_energy": "O 79%, Ga 19%"}, {"frequency_cm-1": 343, "symmetry": "E (⊥ c)", "relative_intensity": 65, "raman_active": true, "kinetic_energy": "O 88%"}, {"frequency_cm-1": 347, "symmetry": "A1", "relative_intensity": null, "raman_active": true, "kinetic_energy": "O 76%, Ga 22%"}, {"frequency_cm-1": 418, "symmetry": "E (⊥ c)", "relative_intensity": 22, "raman_active": true, "kinetic_energy": "O 94%"}, {"frequency_cm-1": 452, "symmetry": "A2 (∥ c)", "relative_intensity": 20, "raman_active": false, "kinetic_energy": "O 94%"}, {"frequency_cm-1": 468, "symmetry": "E (⊥ c)", "relative_intensity": 18, "raman_active": true, "kinetic_energy": "O 84%"}, {"frequency_cm-1": 491, "symmetry": "E (⊥ c)", "relative_intensity": 43, "raman_active": true, "kinetic_energy": "O 85%", "motion": "stretches Ga–O"}, {"frequency_cm-1": 500, "symmetry": "A2 (∥ c)", "relative_intensity": 100, "raman_active": false, "kinetic_energy": "O 73%, Ga 26%", "motion": "stretches Ga–O"}, {"frequency_cm-1": 506, "symmetry": "A1", "relative_intensity": null, "raman_active": true, "kinetic_energy": "O 81%, Ga 19%", "motion": "stretches Ga–O"}, {"frequency_cm-1": 538, "symmetry": "E (⊥ c)", "relative_intensity": 19, "raman_active": true, "kinetic_energy": "O 89%"}, {"frequency_cm-1": 572, "symmetry": "A1", "relative_intensity": null, "raman_active": true, "kinetic_energy": "O 98%"}, {"frequency_cm-1": 587, "symmetry": "E (⊥ c)", "relative_intensity": 51, "raman_active": true, "kinetic_energy": "O 92%", "motion": "stretches Ga–O"}, {"frequency_cm-1": 590, "symmetry": "A2 (∥ c)", "relative_intensity": 52, "raman_active": false, "kinetic_energy": "O 86%", "motion": "stretches Ga–O"}, {"frequency_cm-1": 636, "symmetry": "E (⊥ c)", "relative_intensity": 42, "raman_active": true, "kinetic_energy": "O 90%", "motion": "stretches Ga–O"}, {"frequency_cm-1": 656, "symmetry": "A2 (∥ c)", "relative_intensity": 25, "raman_active": false, "kinetic_energy": "O 89%", "motion": "stretches Ga–O"}, {"frequency_cm-1": 662, "symmetry": "A1", "relative_intensity": null, "raman_active": true, "kinetic_energy": "O 91%", "motion": "stretches Ga–O"}, {"frequency_cm-1": 671, "symmetry": "E (⊥ c)", "relative_intensity": 5, "raman_active": true, "kinetic_energy": "O 90%", "motion": "stretches Ga–O"}, {"frequency_cm-1": 704, "symmetry": "A1", "relative_intensity": null, "raman_active": true, "kinetic_energy": "O 97%", "motion": "stretches Ga–O"}, {"frequency_cm-1": 716, "symmetry": "E (⊥ c)", "relative_intensity": 7, "raman_active": true, "kinetic_energy": "O 95%", "motion": "stretches Ga–O"}, {"frequency_cm-1": 737, "symmetry": "A2 (∥ c)", "relative_intensity": 1, "raman_active": false, "kinetic_energy": "O 93%", "motion": "stretches Ga–O"}, {"frequency_cm-1": 754, "symmetry": "A1", "relative_intensity": null, "raman_active": true, "kinetic_energy": "O 95%", "motion": "stretches Ga–O"}]}, "ground_state": {"method": "r²SCAN", "program": "dft", "energy_above_hull_meV_per_atom": 2, "magnetic_order": "none"}, "notes_on_the_results": {"notes": ["The second strongest line, at 236 cm⁻¹, is 95% as strong as the strongest, so a small error could make them change places.", "The Born charges, as means over directions and each element's atoms, are 4.13 for La, 2.91 for Ga, 4.78 for Hf and −2.26 for O. A line's dipole needn't follow from the mean Born charges, since their principal values run from −2.96 to −1.52 for O.", "The polar mode at 27 cm⁻¹ is so soft that a small error in the forces would move it far."]}, "run_times": {"this_property": ["r²SCAN DFPT Γ-point phonons, permittivity and Born charges with their ground state (23 atoms, 36 k-points, further k-points of its own for the field's response): 2.9 min on 4 vCPUs (AMD EPYC 9R45)."]}}